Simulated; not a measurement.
{"formula": "TiFe4Cu", "space_group": "F-43m", "property": "relaxed structure and formation energy", "method": {"name": "r²SCAN", "program": "dft", "known_error": "On magnetic metals in our tests, it missed measured formation enthalpies by 0.08 eV per atom and volumes by 2% on average. Its competing phases and elements may have used any of our builds. Put on one zero, their energies agreed within 0.13 meV per atom in nine of ten, but about one magnetic run in fifty ended in another state."}, "notes": ["A learned potential took the relaxation's first steps, and DFT finished it. No distortion of lower symmetry was looked for, except any that an order of spins or orbitals brings, so the crystal may be unstable against one.", "The hull is built from a list of measured and predicted phases of these elements, in the same method. Most of those were relaxed by a learned potential and then loosely by DFT, which in a few left the potential's cell as it was.", "In our tests the cohesive energies of 22 transition metals missed by 0.4 eV per atom on average, and a compound carries its elements' errors in proportion.", "The states at the Fermi level are averaged over about 0.1 eV.", "The formation energy is relative to ω-Ti (lower in r²SCAN than its usual form), ferromagnetic bcc Fe and fcc Cu.", "Our list of phases has no other structure of this formula, so none was compared.", "r²SCAN puts the magnetic metals Cr, Fe and Co too low in energy beside many of their compounds, so one that has been made can seem unstable, most of all where that element is among its competing phases. In our tests, the formation energies of CoSb, Co₂P, Zr₂Co, HfCo₂, FeGe, FeSi and Cr₃Si lay about 0.1 to 0.2 eV per atom above measured ones, but those of Pt's alloys with Cr or Fe (CrPt₃, FePt, FePt₃ and Fe₃Pt) lay about as far below.", "r²SCAN can give a metal moments that are too large, or that the real one lacks, and can choose the wrong order."], "values": {"formation_energy_eV_per_atom": 0.037, "energy_above_hull_meV_per_atom": 146, "cohesive_energy_eV_per_atom": 4.5, "band_gap_eV": 0.0, "states_at_fermi_level_per_eV_per_atom": 0.84, "unenhanced_sommerfeld_coefficient_mJ_per_K2_per_mol_of_atoms": 1.98, "density_g_per_cm3": 7.25, "volume_Å3_per_atom": 12.78, "magnetic_order": "ferrimagnetic", "kind_of_order_is_decided_in_this_method": true, "net_moment_μB_per_formula_unit": 8.66, "dimensions_of_bonding": 3, "is_polar": false, "nearest_neighbours_Å": {"Fe–Fe": 2.37, "Ti–Fe": 2.79, "Fe–Cu": 2.8}, "neighbours": {"Ti": "12 Fe at 2.79 Å and 4 Cu at 2.92 Å", "Fe": "6 Fe (3 at 2.37 and 3 at 2.40 Å), 3 Ti at 2.79 Å and 3 Cu at 2.80 Å [icosahedron]", "Cu": "12 Fe at 2.80 Å and 4 Ti at 2.92 Å"}, "lowest_mixture_of_other_formulas": [{"formula": "TiFe2", "space_group": "Fd-3m", "share_of_atoms": 0.5, "formation_energy_eV_per_atom": -0.218, "structure_is_by_analogy": true}, {"formula": "Fe", "share_of_atoms": 0.333}, {"formula": "Cu", "share_of_atoms": 0.167}], "energy_above_that_mixture_meV_per_atom": 146}, "structure": {"cell": {"a": 6.745}, "sites": [["Ti", "4a", 0, 0, 0], ["Fe", "16e", 0.6257, 0.6257, 0.6257], ["Cu", "4c", 0.25, 0.25, 0.25]], "relaxed_in": "r²SCAN", "before_relaxation": {"source": "a calculated one from the Alexandria database", "space_group": "F-43m", "cell": {"a": 6.635}, "sites": [["Ti", "4a", 0, 0, 0], ["Fe", "16e", 0.624, 0.624, 0.624], ["Cu", "4c", 0.25, 0.25, 0.25]]}}, "notes_on_the_results": {"notes": ["The TiFe₂ in the mixture lies 7 meV per atom below a measured form, which is in space group P6_3/mmc (COD 1539904)."]}, "run_times": {"relaxation_and_ground_state": ["The learned potential PET-OMat, first guess at the structure, which DFT may not use (6 atoms): 9 s on 4 vCPUs (AMD EPYC).", "r²SCAN single point (6 atoms, 5×5×5 k-mesh, spin-polarised): 25 s on 4 vCPUs (Intel Xeon).", "r²SCAN relaxation (6 atoms, 8×8×8 k-mesh, spin-polarised, 5 steps): 47 s on 4 vCPUs (Intel Xeon).", "r²SCAN relaxation, 2 runs (spin-polarised): 31 s (6 atoms, 8×8×8 k-mesh, 7 steps) and 35 s (12 atoms, 256 k-points, 6 steps) on 16 vCPUs (Intel Xeon).", "r²SCAN single point, 12 runs: from 15 s (6 atoms, 8×8×8 k-mesh, light settings) to 2.4 min (12 atoms, 256 k-points, spin-polarised, light settings) on 4 vCPUs (Intel Xeon), summing to 10 min.", "r²SCAN single point, 2 runs (12 atoms, spin-polarised): 32 s (256 k-points, light settings) and 45 s (576 k-points) on 16 vCPUs (Intel Xeon).", "r²SCAN single point with band energies (6 atoms, 11×11×11 k-mesh, bands at 108 k-points, spin-polarised): 29 s on 4 vCPUs (Intel Xeon).", "Together these used 86 vCPU-minutes."]}}